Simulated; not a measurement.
{"formula": "C42H18F8O4", "space_group": "P-1", "property": "band gap", "method": {"name": "HSE06, without phonons or spin–orbit coupling, but for the values that name the coupling", "program": "dft", "known_error": ""}, "notes": ["Coordinates of k are in the reciprocal axes of the conventional cell."], "values": {"band_gap_eV": 1.64, "gap_type": "indirect, but nearly direct", "valence_top_at": "zone-boundary point k = (0, 0, 0.5)", "conduction_bottom_at": "zone-boundary point k = (0, 0.5, 0)", "least_direct_gap_eV": 1.66, "least_direct_gap_at": "zone-boundary point k = (0, 0.5, 0)", "band_gap_with_spin_orbit_eV": 1.64}, "structure": {"cell": {"a": 8.173, "b": 9.659, "c": 10.153, "alpha": 70.92, "beta": 81.36, "gamma": 71.35}, "sites": [["C", "2i", 0.0081, 0.2234, 0.3547], ["C", "2i", 0.0367, 0.4243, 0.1418], ["C", "2i", 0.065, 0.6254, 0.9275], ["C", "2i", 0.072, 0.344, 0.284], ["C", "2i", 0.0947, 0.8239, 0.7128], ["C", "2i", 0.0987, 0.5488, 0.0679], ["C", "2i", 0.1292, 0.7508, 0.8504], ["C", "2i", 0.2287, 0.292, 0.7079], ["C", "2i", 0.2308, 0.1018, 0.94], ["C", "2i", 0.232, 0.9101, 0.171], ["C", "2i", 0.2729, 0.4184, 0.6212], ["C", "2i", 0.2774, 0.2291, 0.8475], ["C", "2i", 0.2795, 0.0457, 0.076], ["C", "2i", 0.2788, 0.8596, 0.3169], ["C", "2i", 0.373, 0.4847, 0.669], ["C", "2i", 0.3715, 0.9254, 0.3632], ["C", "2i", 0.3771, 0.2986, 0.8966], ["C", "2i", 0.3774, 0.1154, 0.1246], ["C", "2i", 0.4239, 0.4256, 0.8034], ["C", "2i", 0.4249, 0.2398, 0.0358], ["C", "2i", 0.4322, 0.0539, 0.2701], ["H", "2i", 0.0367, 0.1634, 0.4632], ["H", "2i", 0.1477, 0.9177, 0.6556], ["H", "2i", 0.1516, 0.3797, 0.3353], ["H", "2i", 0.1725, 0.5885, 0.1205], ["H", "2i", 0.1537, 0.049, 0.9052], ["H", "2i", 0.2052, 0.788, 0.9034], ["H", "2i", 0.2362, 0.7634, 0.3846], ["H", "2i", 0.408, 0.8869, 0.4707], ["H", "2i", 0.499, 0.2922, 0.0742], ["O", "2i", 0.1595, 0.839, 0.1307], ["O", "2i", 0.4728, 0.895, 0.6882], ["F", "2i", 0.1357, 0.2305, 0.6586], ["F", "2i", 0.2224, 0.4817, 0.4908], ["F", "2i", 0.4158, 0.6057, 0.5817], ["F", "2i", 0.483, 0.5083, 0.1533]], "relaxed_in": "r²SCAN+rVV10", "starting_structure": "a measured one from the Crystallography Open Database"}, "ground_state": {"method": "r²SCAN+rVV10", "program": "dft", "energy_above_hull_meV_per_atom": 314, "band_gap_eV": 1.12, "magnetic_order": "none"}, "notes_on_the_results": {"notes": ["Spin–orbit coupling doesn't change the gap in r²SCAN on this structure, and so is taken not to change HSE06's.", "The remaining notes are on the crystal's structure and ground state.", "Its volume ends 6% smaller than in the measured structure from which it began. The calculation leaves out thermal and zero-point expansion."]}, "run_times": {"this_property": ["HSE06 single point with band energies (72 atoms, 12 k-points, bands at 6 k-points): 43 s on 32 vCPUs (Intel Xeon).", "r²SCAN single point, 2 runs (72 atoms): 18 s (18 k-points) and 45 s (60 k-points) on 16 vCPUs (Intel Xeon).", "r²SCAN single point with band energies, 2 runs (72 atoms, 18 k-points): 18 s (bands at 30 k-points) and 51 s (bands at 69 k-points) on 16 vCPUs (Intel Xeon).", "r²SCAN+SOC single point with band energies (72 atoms, 18 k-points, with a search for the band edges over many further k-points): 60 s on 16 vCPUs (Intel Xeon).", "Together these used 74 vCPU-minutes.", "Of these, the runs added for a study of the band edges with spin–orbit coupling (methods run: r²SCAN, r²SCAN+SOC) used 51 vCPU-minutes.", "A calculation may also rest on runs that weren't added for it."]}}